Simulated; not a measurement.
{"formula": "Na5Pr4Si4O16F", "space_group": "I-4", "property": "point defect", "of": {"defect": "Al on Si's site"}, "method": {"name": "HSE06 supercell at one k-point, with the atoms held where r²SCAN left them after a search in PBEsol, and corrected for its size", "program": "VASP 6.6.1, with our DFT code for the band gap and the permittivities, and pydefect 0.10.1 for the correction"}, "notes": ["Charges from +1 to −1 were calculated, in a supercell of 90 atoms whose images lie 11.8 Å apart. There, at one mean-value k-point, away from Γ, VASP relaxed eight defect structures with PBEsol, and then, with r²SCAN, the best at each charge that the defect held. A relaxation stops, often at its first step in the second functional, once it is predicted to gain under 4 meV more in the first or 8 meV in the second, and that gain is counted. One that runs out of steps may have up to 50 meV left. The size correction (after Kumagai and Oba) uses a static permittivity of 10.5 to 16.8 by axis.", "Only the nearest neighbours are listed, so longer bonds may be left out.", "The remaining notes are on the crystal's structure and ground state.", "Pr is calculated as trivalent, with its 4f electrons held in the core, so their moment and levels are left out. Its PAW file is pslibrary's, regenerated with an added f projector that was set by agreement with VASP.", "Pr's filled 4f level can really lie above the anions' bands, and narrow the gap greatly.", "The gap in r²SCAN is usually too narrow, unless a real 4f level lies inside it."], "caution": "Some of these results are doubtful; see the notes after them.", "structure": {"cell": {"a": 12.019, "c": 5.495}, "sites": [["Na", "2a", 0, 0, 0], ["Na", "8g", 0.0885, 0.3947, 0.4839], ["Pr", "8g", 0.1177, 0.8155, 0.48], ["Si", "8g", 0.1008, 0.2478, 0.991], ["O", "8g", 0.0371, 0.2183, 0.7378], ["O", "8g", 0.0452, 0.1832, 0.22], ["O", "8g", 0.1052, 0.3825, 0.0333], ["O", "8g", 0.2018, 0.7715, 0.0493], ["F", "2b", 0, 0, 0.5]], "relaxed_in": "r²SCAN", "starting_structure": "a calculated one from the Materials Project"}, "values": {"host_band_gap_eV": 6.24, "stable_charges": [0, -1], "transition_levels": [{"charges": "0/-1", "above_valence_band_eV": 1.19, "below_conduction_band_eV": 5.05}]}, "ground_state": {"method": "r²SCAN", "program": "our DFT code", "energy_above_hull_meV_per_atom": 0, "magnetic_order_without_4f_moments": "none"}, "notes_on_the_results": {"notes": ["VASP then ran HSE06 on two of the defect's structures and on the perfect cell, with the atoms held. Those are the states that were stable in r²SCAN or might become so, and the hybrid hasn't tested any other charge. The valence-band top is the perfect cell's highest level, moved by r²SCAN's step from its k-point to the true top, and the gap of 6.2 eV is HSE06's by our DFT code. The 4f electrons of Pr are held in the core, so any band edge, level or trapping that they would bring is left out.", "As the Fermi level rises through the gap, the defect's charge goes from 0 to −1. (0/−1) lies 1.19 eV above the valence-band top and 5.05 eV below the conduction-band bottom. No positive state was found to be stable in the gap.", "Counting from the valence-band top, the study from r²SCAN's energies, in the same gap, has (0/−1) at 1.32 eV.", "At a charge of −1, it has 4 O at 1.73 to 1.77 Å, where Si had 4 O at 1.63 Å. At a charge of 0, with one unpaired electron and 73% of the atoms' spin on one O, it has 4 O at 1.72 to 1.83 Å, where Si had 4 O at 1.63 Å.", "At a charge of +1 at least one starting structure didn't settle, or rearranged the whole cell, and is left out. A real Pr ion may take a hole itself, and turn tetravalent, so a state or level that has holes on other atoms may not be real.", "HSE06 often makes so wide a gap too narrow, by a few tenths of an eV or, in the widest, by over 2 eV, so levels may lie further from one edge or both than is given, and one just inside the true gap may be missed."], "on_the_method": {"known_error": "Only two deep acceptors' levels were checked, which were 0.06 and 0.13 eV deeper than measured."}}, "run_times": {"this_property": ["Our DFT code, r²SCAN single point (30 atoms, 24 k-points): 25 s on 4 vCPUs (Intel Xeon).", "Our DFT code, HSE06 single point with band energies (30 atoms, 24 k-points, bands at 1 k-point): 79 s on 16 vCPUs (AMD EPYC).", "Our DFT code, r²SCAN single point with band energies (30 atoms, 81 k-points, bands at 4 k-points): 14 s on 16 vCPUs (Intel Xeon).", "Our DFT code, r²SCAN DFPT Γ-point phonons, permittivity and Born charges with their ground state (30 atoms, 24 k-points): 25 min on 16 vCPUs (Intel Xeon).", "pydefect, finite-size charge corrections, 10 runs: 1 to 3 s each on 4 vCPUs (AMD EPYC), summing to 17 s.", "Its runs, timed or not, include those on the perfect crystal, and the semilocal search for the defect's structures."]}}